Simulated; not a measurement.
{"material": "Pm-3m YMg(100) on Fm-3m ZrB₁₂(100)", "family": "joints between two conductors", "design": {"substrate": "ZrB12", "film": "YMg", "fit": 1}, "method": "One abrupt interface between two stoichiometric slabs in vacuum, at 0 K, with the film strained to the substrate. Indices are on the axes of each space group's standard setting. Each crystal was relaxed beforehand in r²SCAN+rVV10 in VASP. The learned potential PET-MAD ranked its faces and endings, and with D3 chose the arrangement, and but for magnetic metals and some other magnets set the film's thinning and inner displacements and each slab's far face, which DFT holds as they are. r²SCAN+rVV10 in our DFT code (PAW, 480 eV, dipole correction) relaxed up to 6 Å on each side of the interface, and the same atoms of each slab alone, for up to three pairs of endings. The values are those of the pair with the highest work of separation less the cost of its two cuts, which is the potential's less what the bare slabs gain in DFT.", "check_against_measurements": {"summary": "The works were compared with published values for 30 pairs. The 6 pairs of solid elements, whose values rest on estimated surface energies, were 0.27 J/m² off (root mean square), but the 24 of a metal on a carbide, nitride or boride, mostly measured as liquid drops and then raised by 28% (the median by which the solid metals' calculated surface energies exceed their liquids' measured surface tensions), were 1.3 J/m² too high on average, and their differences hardly beat predicting none (1.15 against 1.26 J/m²). The work functions of 41 faces, nearly all of elements, were 0.31 eV off, and 0.11 eV too low on average. Works between other compounds, and the distance, are unchecked. About a fifth of the library was added after this comparison: most of its magnets, ordered alloys and semimetals, every crystal of over 24 atoms, and those with Pr, Nd or a noble gas.", "properties": {"work of separation": {"bar": "missed, with an error in a change of 1.18 J/m², against a bar of 0.45 and 1.44 for predicting no change", "least_change_taken_as_resolved": "1.45 J/m²"}, "contact potential": {"bar": "missed, with an error in a change of 0.41 eV, against a bar of 0.30 and 0.82 for predicting no change", "least_change_taken_as_resolved": "0.45 eV"}}}, "warnings": ["Nothing tests how far the two crystals would react in time, or whether this interface could be grown. Other faces, endings or oxygen contents can give very different values."], "substrate": {"formula": "ZrB12", "space_group": "Fm-3m", "lattice_lengths_A": [7.388, 7.388, 7.388], "face": "(100)", "cells_in_the_ending": 1, "outer_planes_before_relaxing": "B₄, B₄ at 1.2 Å, ZrB₄ at 2.4 Å", "on_the_relaxed_bare_face": "each element's outermost atom lies at a depth of 0.0 Å for B and 2.5 Å for Zr", "bare_work_function_eV": 4.87}, "film": {"formula": "YMg", "space_group": "Pm-3m", "lattice_lengths_A": [3.802, 3.802, 3.802], "face": "(100)", "cells_in_the_ending": 1, "outer_planes_before_relaxing": "Y, Mg at 1.9 Å", "on_the_relaxed_bare_face": "each element's outermost atom lies at a depth of 0.0 Å for Y and 1.9 Å for Mg", "note": "The lattice lengths are the unstrained crystal's, and the bare levels the strained film's.", "bare_work_function_eV": 3.04}, "fit": "2 cells of YMg(100) on 1 of ZrB₁₂(100), with [01-1] along [011], in 27.3 Å² and 55 atoms; the film is strained by −2.9% and −2.9% in the plane and +3.9% along its normal", "values": {"work_of_separation_J_per_m2": 3.88, "shortest_distance_across_A": 2.29, "contact_potential_eV": -1.83}, "standard_errors": {}, "definitions": {"work_of_separation_J_per_m2": "The energy to part the interface into two relaxed slabs, with the film still strained.", "shortest_distance_across_A": "The shortest distance between an atom of the substrate and one of the film.", "contact_potential_eV": "The film's work function less the substrate's, on the bare faces that join."}, "search": ["the learned potential PET-MAD, with D3's dispersion, relaxed 32 placings of 4 pairs of endings, and has a work of separation of 4.03 J/m² for this one", "ZrB₁₂ ends, before relaxing and in one cell of its face, in B₄, B₄ at 1.2 Å, ZrB₄ at 2.4 Å", "YMg ends, before relaxing and in one cell of its face, in Y, Mg at 1.9 Å"], "other_endings": ["in the same DFT with YMg ending in Mg, Y at 1.9 Å, which ranks 0.63 J/m² behind: contact potential −1.36 eV and work of separation 3.25 J/m², with a bare work function of 3.50 eV for YMg and Mg–B nearest across (its joined cell's furthest atom, of B, moved 0.39 Å)", "in the same DFT with ZrB₁₂ ending in ZrB₄, B₄ at 1.3 Å, B₄ at 2.4 Å, which ranks 1.47 J/m² behind: contact potential −1.20 eV and work of separation 2.39 J/m², with a bare work function of 4.24 eV for ZrB₁₂ and Y–B nearest across (its joined cell's furthest atom, of B, moved 0.60 Å)"], "bonding": "shortest distance across 2.29 Å (Y–B, the film's atom first); contacts within 1.17 times their covalent radii and 0.7 Å of both atoms' shortest: Y–B 44.0 per nm² at 2.29–2.90 Å", "structure": {"cell_A": [[5.224, 0.0, 0.0], [0.0, 5.224, 0.0], [0.0, 0.0, 40.32]], "symbols": "Zr B B B B B B B B B B B B Zr B B B B B B B B B B B B Zr B B B B B B B B B B B B Mg Y Mg Y Mg Y Mg Y Mg Y Mg Y Mg Y Mg Y", "substrate_atoms": 39, "positions_from_the_learned_potential_A": [[2.65, 2.56, 7.88], [3.68, 0.27, 7.46], [2.03, 0.07, 7.68], [5.17, 3.16, 7.73], [4.97, 1.53, 7.45], [0.92, 0.89, 8.69], [4.32, 4.31, 8.68], [0.99, 4.24, 8.6], [4.39, 0.84, 8.93], [1.73, 1.7, 9.99], [3.52, 3.49, 9.98], [1.74, 3.48, 9.96], [3.52, 1.71, 10.08], [0.01, 0.0, 11.23], [0.86, 2.62, 11.24], [4.4, 2.65, 11.27], [2.58, 0.82, 11.27], [2.6, 4.37, 11.24], [3.5, 3.5, 12.51], [1.73, 1.73, 12.51], [3.5, 1.73, 12.51], [1.73, 3.5, 12.51], [4.34, 4.34, 13.75], [0.87, 0.88, 13.72], [4.33, 0.89, 13.71], [0.9, 4.32, 13.73], [2.59, 2.6, 14.69], [3.46, 0.08, 14.99], [1.76, 5.18, 15.0], [0.07, 3.45, 14.99], [5.17, 1.76, 15.0], [1.01, 1.01, 16.16], [4.2, 4.2, 16.15], [0.66, 4.56, 16.48], [4.55, 0.66, 16.48], [2.04, 2.04, 17.12], [3.18, 3.18, 16.97], [1.56, 3.63, 17.63], [3.62, 1.57, 17.63], [3.56, 0.96, 32.87], [3.56, 3.57, 30.85], [3.56, 0.96, 28.87], [3.56, 3.57, 26.92], [3.56, 0.96, 24.94], [3.57, 3.58, 23.0], [3.49, 1.01, 20.98], [3.6, 3.6, 19.19], [0.95, 3.57, 32.87], [0.95, 0.95, 30.85], [0.95, 3.57, 28.87], [0.95, 0.96, 26.92], [0.95, 3.57, 24.94], [0.93, 0.94, 22.96], [1.01, 3.5, 20.98], [0.81, 0.81, 18.75]], "relaxed_positions_A": [[2.65, 2.56, 7.88], [3.68, 0.27, 7.46], [2.03, 0.07, 7.68], [5.17, 3.16, 7.73], [4.97, 1.53, 7.45], [0.92, 0.89, 8.69], [4.32, 4.31, 8.68], [0.99, 4.24, 8.6], [4.39, 0.84, 8.93], [1.73, 1.7, 9.99], [3.52, 3.49, 9.98], [1.74, 3.48, 9.96], [3.52, 1.71, 10.08], [0.01, 0.0, 11.23], [0.86, 2.62, 11.24], [4.4, 2.65, 11.27], [2.58, 0.82, 11.27], [2.6, 4.37, 11.24], [3.5, 3.5, 12.51], [1.73, 1.73, 12.51], [3.5, 1.73, 12.51], [1.73, 3.5, 12.51], [4.34, 4.35, 13.74], [0.86, 0.87, 13.72], [4.31, 0.9, 13.73], [0.91, 4.31, 13.75], [2.6, 2.61, 14.72], [3.46, 0.07, 15.01], [1.76, 5.17, 15.0], [0.05, 3.45, 15.01], [5.15, 1.75, 15.0], [1.01, 1.01, 16.16], [4.19, 4.19, 16.16], [0.66, 4.54, 16.52], [4.54, 0.66, 16.52], [2.03, 2.04, 17.07], [3.17, 3.17, 17.04], [1.57, 3.61, 17.72], [3.61, 1.57, 17.72], [3.79, 1.17, 32.86], [3.78, 3.79, 30.84], [3.79, 1.18, 28.86], [3.78, 3.79, 26.9], [3.78, 1.18, 24.93], [3.81, 3.82, 22.96], [3.67, 1.32, 20.92], [3.97, 3.97, 19.02], [1.17, 3.79, 32.86], [1.17, 1.17, 30.84], [1.17, 3.79, 28.86], [1.17, 1.18, 26.9], [1.17, 3.79, 24.93], [1.15, 1.15, 22.93], [1.31, 3.67, 20.92], [0.99, 1.0, 18.82]], "largest_force_eV_per_A": 0.05}, "run_times": ["structure search with the learned potential PET-MAD and D3 (55 atoms): 207 s on 16 vCPUs (AMD EPYC).", "r²SCAN+rVV10 relaxation of a slab in our DFT code, 7 runs (16 to 55 atoms): 28 to 174 s each on 16 vCPUs (AMD EPYC, Intel Xeon).", "r²SCAN+rVV10 single point of a slab in our DFT code, 6 runs (16 to 55 atoms): 12 to 52 s each on 16 vCPUs (AMD EPYC, Intel Xeon).", "r²SCAN+rVV10 single point of a slab in our DFT code (16 atoms): 19 s on 16 vCPUs (AMD EPYC)."]}